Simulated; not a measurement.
{"step": "Ni(CH2CHCH2)(Cp)* + H* → Ni(CH2CHCH2)* + CpH*", "covered_by": "H*, 6 in the cell, or 5.2 a nm²", "abbreviations": {"CpH": "cyclopentadiene, C5H6", "Cp": "cyclopentadienyl, C5H5"}, "face": "NiSi₂(111)", "about": "Part of a network of reactions for the thermal atomic layer deposition of NiSi2 on itself. The slab was cut from the crystal at rev-vdW-DF2's lattice (a = 5.437 Å), and is 10.9 Å thick, with its lowest 50% of atoms held and Si outermost. In rev-vdW-DF2 it had the lowest surface energy of 18 endings of 9 low-index faces that aren't polar, each in its smallest cell, at chemical potentials midway between those of the film's equilibria with its two neighbouring solids. In rev-vdW-DF2's tests of this slab with Cl, CO and an adatom, a finer k-mesh than the energies' moved an energy of adsorption by up to 0.02 eV (2.5%), a wider cell (where the site was the same) by 0.009 eV (1.1%), and more held layers by 0.01 eV (1.2%), where the percentages are of those energies' mean size.", "method": "Plane-wave PAW DFT in our DFT code. rev-vdW-DF2 made the structures and vibrations, from starts that learned potentials proposed, and r²SCAN+rVV10, optB88-vdW and RPBE are single points on those structures. optB88-vdW is close kin to rev-vdW-DF2, so their agreement shows little. RPBE has no dispersion, so it binds large fragments too weakly, to the slab and to each other. A star marks what is adsorbed. Energies are electronic, with no zero-point energy unless they say so. PET-MAD ran with D3 dispersion. The slab is Ni36Si72, with its lowest 54 atoms held, in a cell of 1.15 nm² by 30 Å, with a dipole correction. Its k-mesh is 2×2 shifted for structures and 3×3 shifted for energies, which are extrapolated from a Gaussian smearing of 0.2 eV. Each energy had a search for lower electronic states. rev-vdW-DF2's also tested for a magnet, and the other methods have spin only where it found one. In a bond or a structure the slab's atoms are marked (s) and the layer's (l), and z is from the slab's highest atom under the layer alone. Atoms count as bonded within 1.22 times the sum of their covalent radii plus 0.1 Å, and hollows of different stacking aren't told apart. Wavenumbers are with the slab held still, so by the reduced mass the stretch of a bond to one of its atoms is too low, by up to about half where that atom is much the lighter. The layer is held still too, so the stretch of a heavy atom's bond to one of its light atoms can be several times too low. The layer's copies are spectators, and whatever the equation names is added to them. Every structure has that same count, which stay whole on the slab but are arranged anew, and its energy is taken against the layer alone, as its own search arranged it, which needn't be the lowest way. What is added can squeeze the spectators into the rest of a small cell, which can cost more than on a wide face at this coverage. Only a metal atom that is added, bare or in a complex, may bond to spectators, and not if one of its ligands is their like. Any other bond to one counts as another species, and so as another step. Whether such a layer would form, or last at a process's temperature, isn't tested here. Each reactant and product is at its lowest found, in a cell of its own with the whole layer. But Ni(CH2CHCH2)(Cp)* was sought by landing the free molecule, so a lower form may lie behind a barrier. A path may pass through such a form, and the values still count from the given one.", "the_layer_alone_in_rev-vdW-DF2": {"copies_by_their_bonds": {"H to 1 Si": 6}}, "search": "The learned potential PET-MAD began 32 scans, tried tops in 96 further arrangements of the spectators, and refined the lowest. DFT tried 2 of its lowest paths, and a lower one may exist. Moves between sites, of the spectators too, are taken to be faster than the step.", "known_errors": ["Against 15 barriers of small molecules on Ru, Rh, Ir and NiAl, derived from measurements (three are those of functionals that match molecular beams, one of them RPBE), the mean absolute error was 0.41 eV (46% of the mean size) in rev-vdW-DF2, 0.50 (55%) in r²SCAN+rVV10, 0.35 (39%) in optB88-vdW and 0.16 (18%) in RPBE. On average rev-vdW-DF2 put the 7 from the gas 0.56 eV (77%) too low, the 5 splittings on the surface 0.29 eV (31%) too low and the 3 recombinations 0.28 eV (22%) too high. In rev-vdW-DF2, 29 differences between them of over 0.2 eV (0.87 on average) were 58% off, and 86% had the right sign. So rev-vdW-DF2 missed our pass mark (0.2 eV and 25%, with differences under 50% off and 85% right in sign). RPBE met it. Trends between faces are barely tested. No measured case had a halogen, a precursor or a large ligand, or was on Mo or a silicide.", "In all 26 whole reactions that were checked against tabulated enthalpies (of metal halides, carbonyls and RuO₄), all four methods put the way from the gaseous precursor to the film too far uphill, by a mean 1.6 to 1.9 eV a molecule (47% to 57% of the mean size). Their spread doesn't show this error, and how it's shared among the steps is unknown.", "That check is of clean faces. Among spectators only two values were checked, water's binding among O on Ru and CO's barrier to burning among O on Rh (with 0.44 of a layer, against the measured 0.5), and the mean absolute error was 0.18 eV (20% of the mean size) in rev-vdW-DF2, 0.33 (37%) in r²SCAN+rVV10, 0.18 (21%) in optB88-vdW and 0.27 (30%) in RPBE. These are too few for a pass.", "A lower arrangement may exist. A fragment that is no step's reactant has seldom had such a start.", "Of 161 random states and tops on covered faces, a search twice as long from another seed found one lower by over 0.1 eV for 29 (18%), by 1.12 eV at most, and only a higher one for 25. It found one for 1 of the 2 that had none.", "In 14 random cases with no spin in the narrower cells, VASP's r²SCAN+rVV10 gave the saddles' heights over their two ends within 0.008 eV of this program's on average (1.0% of their mean size), and 0.04 eV at worst."], "outcome": "The top is a saddle that was converged on DFT's forces, with a negative curvature along its mode. DFT relaxations from its two sides gave the structures before and after it. Those could stop at 0.05 eV/Å, so either may be a shelf and no true minimum. It's the highest point of a path of several stages, not all of which DFT followed.", "top_above_the_reactants_eV": {"covered": {"rev-vdW-DF2": 1.15, "r²SCAN+rVV10": 1.42, "optB88-vdW": 1.17, "RPBE": 1.39, "range": "0.27 eV, 21% of their mean size (0.27 eV without RPBE)"}}, "rates": {"about": "By transition-state theory, at kT/h over the highest in free energy of the top and the two sides, with no tunnelling, diffusion or count of equivalent paths. Where two fragments meet, a constant is per site, and is to be multiplied by both coverages. The adsorbate's atoms vibrate harmonically on a rigid slab, with imaginary modes and those under 50 cm⁻¹ raised to that, which understates the entropy of what is loosely bound. They leave out the layer's own vibrations and the entropy of its arrangements. The products apart have no energy here, so no rise to them is counted.", "°C": [200, 300, 400], "forward": {"rev-vdW-DF2_zero_point_change_to_the_top_eV": -0.11, "rev-vdW-DF2_prefactor_over_the_top_at_300_°C_per_s": "1.9e+13", "log10_rate_constant_per_s": {"rev-vdW-DF2": [2.2, 4.2, 5.6], "r²SCAN+rVV10": [-0.7, 1.8, 3.6], "optB88-vdW": [2.0, 4.0, 5.5], "RPBE": [-0.4, 2.0, 3.8], "range": [2.9, 2.4, 2.0], "range_without_RPBE": [2.9, 2.4, 2.0]}}}, "in_rev-vdW-DF2": {"apart": {"Ni(CH2CHCH2)(Cp)*": "Ni to 1 Si; C to 1 Si", "H*": "H to 1 Si"}, "along_the_path": {"before": {"eV_against_the_top_on_the_structures_mesh": -0.15, "parting_Ni1–C10_Å": 2.04, "forming_C14–H20_Å": 2.36, "bonded": "Ni to 1 Ni and 2 Si; C to 1 Si; H to 1 Ni and 1 Si"}, "top": {"eV_against_the_top_on_the_structures_mesh": 0.0, "parting_Ni1–C10_Å": 2.07, "forming_C14–H20_Å": 1.6, "bonded": "Ni to 1 Ni and 1 Si; C to 1 Si; H to 1 Ni"}, "after": {"eV_against_the_top_on_the_structures_mesh": -1.13, "parting_Ni1–C10_Å": 2.23, "forming_C14–H20_Å": 1.1, "bonded": "Ni to 1 Ni and 2 Si; C to 1 Si; Ni to a spectator's H"}}, "at_the_top": {"bonds_to_the_slab_Å": {"Ni1–Si(s)": [2.21], "Ni1–Ni(s)": [2.65], "C7–Si(s)": [1.93], "H20–Ni(s)": [1.69]}, "own_bonds_Å": {"Ni1–C2": 2.08, "Ni1–C5": 2.15, "C2–C5": 1.38, "C5–C7": 1.49, "Ni1–C10": 2.07, "C10–C12": 1.42, "C12–C14": 1.42, "C14–C16": 1.45, "C10–C18": 1.47, "C16–C18": 1.38}, "bader_charge_e": -0.7, "bader_charges_e": {"Ni1": 0.2, "C2": -0.12, "C5": -0.09, "C7": -0.59, "C10": -0.14, "C12": -0.06, "C14": -0.09, "C16": -0.05, "C18": -0.07}, "work_function_eV": {"the_layer_alone": 4.86, "with_it": 4.47}, "wavenumbers_cm-1": "720i 50 71 84 95 113 128 137 166 198 216 232 298 327 351 400 515 545 571 680 685 690 694 733 788 795 821 838 865 884 904 926 963 1004 1010 1026 1048 1061 1083 1108 1162 1239 1243 1322 1338 1377 1383 1401 1462 1516 2926 3002 3010 3022 3057 3086 3115 3119 3128 3135", "to_the_nearest_spectators_Å": ["H9–H(l) 2.23", "H17–H(l) 2.23", "H17–H(l) 2.62"], "structure_Å": "Ni1 0.00 0.00 1.72; C2 -0.55 1.64 2.89; H3 -1.05 1.21 3.76; H4 -1.15 2.33 2.30; C5 0.83 1.67 2.79; H6 1.44 1.14 3.53; C7 1.54 2.61 1.88; H8 1.28 3.66 2.07; H9 2.63 2.51 1.96; C10 -0.37 -1.24 3.33; H11 0.15 -0.62 4.07; C12 0.13 -2.53 3.00; H13 1.16 -2.85 3.07; C14 -0.97 -3.35 2.61; H15 -0.93 -4.44 2.56; C16 -2.18 -2.58 2.81; H17 -3.19 -2.92 2.61; C18 -1.83 -1.31 3.20; H19 -2.52 -0.49 3.40; H20 -0.92 -3.25 1.02; Ni(s) 1.00 0.01 -0.73; Si(s) -0.93 -1.12 0.06; Si(s) 1.03 2.20 0.06; Ni(s) -0.90 -3.35 -0.67; H(l) 4.78 2.25 1.42; H(l) -2.95 -4.77 1.39; H(l) -4.83 -1.21 1.48"}}, "notes": ["The clean face's top is no saddle."], "doubts": ["Some of these results are doubtful; see the notes after them."], "notes_on_the_results": {"doubts": ["Past the top the new bond has formed, but the products are still joined. DFT didn't follow the rest of the way, so the barrier may be too low."]}, "run_times": ["a search for a fragment's layers with the learned potential PET-MAD (135 atoms): 2,853 s on 16 vCPUs (AMD EPYC).", "anneals by molecular dynamics, and relaxations with a learned potential, and not DFT (114 atoms): 107 s on one shared H100.", "relaxations with a learned potential, and not DFT (114 atoms): 1 s on one shared H100.", "rev-vdW-DF2 relaxation of a slab in our DFT code, 4 runs (114 atoms): 42 to 76 s each on 16 vCPUs (AMD EPYC).", "rev-vdW-DF2 single point on a slab in our DFT code, with a search for lower electronic states, 4 runs (114 to 134 atoms): 54 to 1,161 s each on 16 vCPUs (AMD EPYC, Intel Xeon).", "a search for a fragment's poses with the learned potential PET-MAD (127 atoms): 819 s on 16 vCPUs (AMD EPYC).", "a search for a step's saddles with the learned potential PET-MAD, 2 runs (128 to 134 atoms): 4,599 to 5,585 s each on 16 vCPUs (AMD EPYC).", "a search for a fragment's poses among spectators with the learned potential PET-MAD (133 atoms): 1,194 s on 16 vCPUs (AMD EPYC).", "rev-vdW-DF2 search for a saddle and its ends in our DFT code, with the learned potential PET-MAD choosing the steps (134 atoms): 1,353 s on 16 vCPUs (Intel Xeon).", "r²SCAN+rVV10 single point on a slab in our DFT code, with a search for lower electronic states, 2 runs (114 to 134 atoms): 344 to 431 s each on 16 vCPUs (Intel Xeon).", "optB88-vdW single point on a slab in our DFT code, with a search for lower electronic states, 2 runs (114 to 134 atoms): 88 to 117 s each on 16 vCPUs (Intel Xeon).", "RPBE single point on a slab in our DFT code, with a search for lower electronic states, 2 runs (114 to 134 atoms): 70 to 103 s each on 16 vCPUs (Intel Xeon).", "rev-vdW-DF2 force constants of an adsorbate by finite differences in our DFT code, 4 runs (134 atoms): 1,370 to 1,739 s each on 16 vCPUs (Intel Xeon)."]}